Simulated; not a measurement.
{"formula": "MnPd2Te6", "space_group": "C2/m", "property": "orbital make-up of the electronic states", "method": {"name": "r²SCAN+rVV10, with Löwdin's projections of the states", "program": "our DFT code", "known_error": "In our tests on 61 crystals, our DFT code and VASP agreed within 0.05 eV on a centre and 1 point on a share nine times in ten, but another choice of orbitals often changes a share by 10 to 60% of itself, and typically moves a centre by 0.1 eV, or by 0.3 for an early metal's d and 0.7 for a metal's p."}, "notes": ["Our DFT code projects the states on free atoms' orbitals, made orthogonal by Löwdin's method, and our own script averages over energy, so counts and shares are approximate.", "A shell's centre is the mean energy of the middle 80% of its filled states, over all its element's atoms, and its marks are the means around their 10% and 90% points. Its count includes its share of the bonds, so a formally empty shell has one too.", "Energies are from the Fermi level, and states are counted down to −12 eV, or −17 for Te 5s and Te 5p. A shell may have gaps between its marks, so its centre is a mean and needn't be a level. Weight in a distant band can pull a mark far out, and the centre too.", "Densities of states are of both spins, and are converged to about 5%, except beside narrow peaks and in dips. Those at the Fermi level are averaged over about 0.1 eV, so beside a steep edge they take in its tail.", "The rest of the states lies in shells that aren't named, such as most elements' outer s, or in no orbital, as between the atoms. Most metals' empty p shells aren't projected on, so their neighbours' counts and shares take in part of that weight.", "These states are calculated without spin–orbit coupling, which would split Te 5p.", "The remaining notes are on the crystal's structure and ground state.", "r²SCAN+rVV10 can give a metal moments that are too large, or that the real one lacks, and can choose the wrong order."], "caution": "The crystal's structure or ground state is in some doubt; see the notes after the results.", "structure": {"cell": {"a": 12.014, "b": 3.979, "c": 11.079, "beta": 115}, "sites": [["Mn", "2a", 0, 0, 0], ["Pd", "4i", 0.3344, 0, 0.6681], ["Te", "4i", 0.0015, 0, 0.7567], ["Te", "4i", 0.3302, 0, 0.9093], ["Te", "4i", 0.3306, 0, 0.4252]], "relaxed_in": "r²SCAN+rVV10", "starting_structure": "a calculated one from the Alexandria database"}, "values": {"filled_shells": {"Mn 3d": {"electrons_per_atom": 5.5, "centre_eV": -3.49, "lower_mark_eV": -4.7, "upper_mark_eV": -1.8}, "Pd 4d": {"electrons_per_atom": 9.1, "centre_eV": -4.04, "lower_mark_eV": -5.4, "upper_mark_eV": -2.4}, "Te 5s": {"electrons_per_atom": 1.9, "centre_eV": -11.53, "lower_mark_eV": -12.5, "upper_mark_eV": -7.5}, "Te 5p": {"electrons_per_atom": 4.2, "centre_eV": -3.07, "lower_mark_eV": -5.4, "upper_mark_eV": -0.8}}, "states_at_the_fermi_level_per_eV_per_atom": 0.4, "mean_states_per_eV_per_atom_in_ranges_from_the_fermi_level": {"−1.5 to 0 eV": 0.5, "−0.3 to 0 eV": 0.38, "0 to 0.3 eV": 0.5, "0 to 1.5 eV": 0.67}, "shares_at_the_fermi_level_percent": {"Te 5p": 76, "Pd 4d": 10, "Mn 3d": 8, "Te 5s": 2, "the rest": 4}, "states_at_the_fermi_level_per_eV_per_atom_of_its_element": {"Mn 3d": 0.28, "Pd 4d": 0.18, "Te 5s": 0.012, "Te 5p": 0.45}}, "ground_state": {"method": "r²SCAN+rVV10", "program": "our DFT code", "energy_above_hull_meV_per_atom": 55, "magnetic_order": "ferromagnetic", "kind_of_order_is_decided_in_this_method": false}, "notes_on_the_results": {"notes": ["Within 1.5 eV of the Fermi level the density of states, per eV and atom and averaged over about 0.1 eV, is highest (0.89) at the upper end of that range. Within 1.5 eV of the Fermi level it is lowest (0.38) at −0.10 eV.", "The remaining notes are on the crystal's structure and ground state.", "The magnetic order is undecided, since the lowest states are too close to rank with confidence."]}, "run_times": {"this_property": ["Our DFT code, r²SCAN+rVV10 single point with density of states (9 atoms, 10×10×10 k-mesh, 18×18×18 k-mesh for the density of states, spin-polarised): 6.2 min on 16 vCPUs (AMD EPYC)."]}}